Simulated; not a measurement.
{"formula": "MnCrO4", "space_group": "Cmcm", "property": "electric field gradients and quadrupole couplings", "method": {"name": "r²SCAN+U (U = 1.7 eV on Mn and 1 eV on Cr)", "program": "dft", "known_error": "In our tests on 74 crystals, none a known magnet or with a U, 83 quadrupole couplings lay typically 10% from the measured ones, but small ones can be far off, and in four salts with nearly degenerate d orbitals Fe's Mössbauer splittings were mostly 1.6 to 3 times too large."}, "notes": ["The gradients are for atoms at rest. Vzz is the tensor's principal value of largest size. A coupling is the size of eQVzz/h, for the isotope's tabulated quadrupole moment Q (Stone, IAEA, INDC(NDS)-0833, 2021). A site's number counts its element's sites in the structure's order.", "The gradients are those of the magnetic state, whose order, uneven filling of the orbitals or slight distortion can give a site a gradient or an asymmetry that the structure's symmetry forbids. Where it makes a site's atoms differ, the largest is given. An NQR line leaves out the hyperfine field of that order, which would split it.", "The remaining notes are on the crystal's structure and ground state.", "A real form can lie above another if it is made at high pressure or temperature. DFT can also misrank two forms, as r²SCAN puts rutile above anatase, and hcp Co above bcc.", "In our tests on oxides, the gap in r²SCAN with a U missed measured ones by 0.5 eV on average, and was about as often too wide as too narrow.", "r²SCAN+U can choose the wrong magnetic order, or give one to a crystal that really has none."], "caution": "The crystal's structure or ground state is in some doubt; see the notes after the results.", "structure": {"cell": {"a": 5.571, "b": 8.365, "c": 6.518}, "sites": [["Mn", "4a", 0, 0, 0], ["Cr", "4c", 0, 0.3584, 0.25], ["O", "8f", 0, 0.2457, 0.0475], ["O", "8g", 0.2502, 0.4713, 0.25]], "relaxed_in": "r²SCAN+U (U = 1.7 eV on Mn and 1 eV on Cr)", "starting_structure": "a measured one from the Crystallography Open Database"}, "values": {"sites": {"Mn": {"Vzz_1e21_V_per_m2": 1.87, "asymmetry": 0.48, "Vzz_axis": "along a", "isotope": "55Mn", "quadrupole_coupling_size_MHz": 14.9, "highest_NQR_line_MHz": 4.29}, "Cr": {"Vzz_1e21_V_per_m2": -0.91, "asymmetry": 0.06, "isotope": "53Cr", "quadrupole_coupling_size_MHz": 3.31, "highest_NQR_line_MHz": 1.65}, "O1": {"Vzz_1e21_V_per_m2": 3.33, "asymmetry": 0.1, "isotope": "17O", "quadrupole_coupling_size_MHz": 2.06, "highest_NQR_line_MHz": 0.616}, "O2": {"Vzz_1e21_V_per_m2": 4.26, "asymmetry": 0.65, "isotope": "17O", "quadrupole_coupling_size_MHz": 2.63, "highest_NQR_line_MHz": 0.738}}}, "ground_state": {"method": "r²SCAN+U", "program": "dft", "energy_above_hull_meV_per_atom": 68, "magnetic_order": "ferromagnetic"}, "notes_on_the_results": {"notes": ["By Löwdin's projections, Mn's d orbitals hold 5.13 electrons, and dxy + dx²−y² − (dxz + dyz)/2 − dz² is −0.01, with z along the axis of Vzz. These counts move charge from anions to cations, so they compare only between sites with like neighbours, and to about 0.03 electron. A positive imbalance makes Vzz more positive, but uneven p orbitals, which aren't counted, often outweigh it.", "The remaining notes are on the crystal's structure and ground state.", "Another structure of this formula, one built by analogy with a form of MnMoO₄, in space group P2/c, lies 22 meV per atom below the crystal.", "The gap depends on the magnetic order: on the k-points of the final runs in r²SCAN+U, an order with opposed spins at +1.7 meV per Mn has a gap about 0.9 eV wider than the given order's."]}, "run_times": {"this_property": ["r²SCAN+U single point with electric field gradients (12 atoms, 240 k-points, spin-polarised): 26 s on 4 vCPUs (AMD EPYC).", "r²SCAN+U single point (12 atoms, 240 k-points, spin-polarised): 39 s on 4 vCPUs (AMD EPYC).", "Together these used 4.3 vCPU-minutes."]}}